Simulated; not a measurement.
{"formula": "Hf3ZrS8", "space_group": "R-3m", "property": "refractive index and optical absorption", "method": {"name": "r²SCAN+rVV10 by independent particles, moved to HSE06's gap, without excitons, local fields, phonons or spin–orbit coupling", "program": "dft", "known_error": "In our tests on 54 crystals with direct gaps over 1.2 eV, it missed the refractive index measured below the gap by 3% on average, while Abbe numbers were about a quarter too high, and absorption near the edge was often only half the measured."}, "notes": ["Local fields would lower the index and the absorption most for light polarised perpendicular to its layers. In our tests on four layered semiconductors, that index less the one within the layers was 0.2 to 0.6 too high, so a large birefringence may be half the real one, and a small one many times too small or of the wrong sign.", "The onsets share the error of HSE06's gap. In our tests on 150 semiconductors to which it gave 1 to 4 eV, HSE06 missed the measured gap by 0.3 eV on average, and was up to about 1 eV too narrow in ionic ones.", "The remaining notes are on the crystal's structure and ground state.", "The gap in r²SCAN+rVV10 is typically 20 to 30% too narrow, by our tests."], "caution": "Some of these results are doubtful; see the notes after them.", "structure": {"cell": {"a": 7.289, "c": 18.011}, "sites": [["Hf", "9d", 0.5, 0, 0.5], ["Zr", "3b", 0, 0, 0.5], ["S", "6c", 0, 0, 0.2463], ["S", "18h", 0.1653, 0.8347, 0.0868]], "relaxed_in": "r²SCAN+rVV10", "starting_structure": "a calculated one from the Alexandria database"}, "values": {"refractive_index_at_long_wavelengths": 2.76, "electronic_permittivity": 7.6, "refractive_index_at_589_nm": 3.12, "refractive_index_at_589_nm_by_polarisation": {"across c": 3.31, "along c": 2.72}, "birefringence_at_long_wavelengths": 0.404, "birefringence_at_589_nm": 0.593, "abbe_number": null, "onset_of_direct_absorption_at_1_per_μm_eV": 2.71, "onset_above_band_gap_eV": 1.02, "onset_of_direct_absorption_at_10_per_μm_eV": 2.82, "direct_absorption_at_589_nm_per_μm": 0.21, "efficiency_of_an_ideal_solar_cell_0.5_μm_thick_by_direct_absorption_percent": 9.8}, "ground_state": {"method": "r²SCAN+rVV10", "program": "dft", "energy_above_hull_meV_per_atom": 8, "magnetic_order": "none"}, "notes_on_the_results": {"notes": ["Every transition is moved up by 0.51 eV, which makes the least direct gap 1.75 eV, as in HSE06. The band gap in HSE06 is 1.70 eV, and without phonons nothing is absorbed between the two.", "The transition across r²SCAN+rVV10's least direct gap, at Γ, is forbidden or nearly so: its Kane energy 2|p|²/m is under 0.01 eV. The first transition at that point whose mean Kane energy is 1 eV or more lies 1.00 eV higher.", "Direct absorption that is under 1 per μm, but can still matter in a thick piece, begins at the least direct gap of 1.75 eV.", "The polarisations' onsets lie close together: their spread, from where one reaches 1 per μm to where all do, is 0.04 eV.", "Up to 9 eV, the mean ε₂, smoothed, has peaks of 16 at 3.4 eV and 9.2 at 6.8 eV.", "Light of 589 nm lies above the direct gap, so the index there is the real part of a complex one, which we haven't tested and which can change fast with the wavelength. The mean index rises by 0.4583 from 656 to 486 nm, for an Abbe number of 4.6, which doesn't count, since the crystal absorbs at or near those wavelengths.", "Sunlight (AM1.5G) offers 22.5 mA/cm² above the band gap of 1.70 eV, of which a film 500 nm thick on a mirror, with no reflection at its front, absorbs 7.8 by direct transitions. With only the radiative loss of a perfect absorber with that gap, a film's efficiency would be 9.8%.", "Spin–orbit coupling, which is left out, narrows the least direct gap by 0.06 eV, and may move the onsets by as much."]}, "run_times": {"this_property": ["HSE06 single point with band energies (12 atoms, 4×4×4 k-mesh, bands at 1 k-point): 29 s on 16 vCPUs (AMD EPYC).", "r²SCAN+rVV10 single point with independent-particle optics, 2 runs (12 atoms, 4×4×4 k-mesh): 19 s (1 k-point for the optics, 38 empty bands) and 10 min (72 empty bands) on 4 vCPUs (AMD EPYC).", "Together these used 51 vCPU-minutes."]}}